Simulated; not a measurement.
{"material": "amorphous SiO₂/largely crystalline HfO₂ with an oxide layer of 75% Ra and 25% Dy", "family": "dipole layers between amorphous silica and largely crystalline hafnia", "design": {"dopant": "Ra", "codopant": "Dy", "share": 25}, "added_cations_1e14_per_cm2": {"Dy": 1.81, "Ra": 5.44}, "method": "Learned potentials made this structure. NEP89 quenched the two films, and PET-MAD relaxed them, and then, with every mass set to 25 u, melted the middle of the stack at 5000 K, held it at 3200 K for 4.5 ps, cooled it to 1400 K in 9 ps and then to 100 K, and relaxed it. r²SCAN in our DFT code at 500 eV (PAW, Γ point, dipole correction) then relaxed it for up to 12 steps, towards 0.12 eV/Å. Atoms tagged 0 stayed where the potentials put them, and those tagged 2 moved as one body. The undoped stacks' and crystalline oxides' values were calculated beforehand in our DFT code, with the same PAW files. A threshold shift is the vacuum step of a blank, which is the same stack with a layer of HfO₂, less this stack's. The learned potential is poor for open 4f shells, so it melted Y in place of Dy, and only the DFT relaxation tells the two apart. There Dy is trivalent, with its 4f electrons held in the core, so their levels are left out of the gap.", "check_against_measurements": "This method missed its check: for six elements, differences between mean shifts were 0.32 V off, where 0.25 was allowed and predicting no change gives 0.44. That supports a large change's direction, and not its size. The other quantities are unchecked. Measured with Dy alone, in other stacks: about −0.25 V from a 1 nm cap, of which an unknown share reached the interface (Van Elshocht et al., Journal of Vacuum Science and Technology B 27, 209, 2009). No measured shift was compared for Ra.", "limits": "There is no silicon channel, gate metal or fixed charge, and the layer was put at the interface by hand. The potentials have no explicit long-range electrostatics. PET-MAD's energies favour large dipoles more than r²SCAN's do, so it probably exaggerates differences between layers. The slab's free faces can set its gap. The melt's height is fixed by an assumed volume for each oxide, which the added thickness mostly repeats.", "note": "This is one small glass. Its step scatters from glass to glass by 0.6 to 1.2 V, depending on the layer, so only the mean of many is a prediction. A state's shares are as our DFT code divides it among the atoms, and another division would give other shares.", "caution": "Some of these results are doubtful; see the notes after them.", "zero_of_the_shifts": "The blank only adds HfO₂ to HfO₂, which should shift nothing, yet its vacuum step lies 0.26 ± 0.05 V from that of the stack with no layer, for an unknown cause. So the zero of these shifts is unsure by about that much, and those from the blank were mostly more negative than the measured ones.", "threshold_shift_of_all_cells_V": {"mean": -1.025, "standard_error": 0.08, "cells": 124, "mean_from_the_stack_with_no_layer": -0.768}, "r2SCAN": {"vacuum_step_hafnia_less_silica_eV": -0.935, "slab_gap_eV": 3.969, "highest_filled_state_shares": {"O": 0.95, "Si": 0.03, "Hf": 0.01, "Ra": 0.01, "Dy": 0.0}, "lowest_empty_state_shares": {"O": 0.43, "Si": 0.0, "Hf": 0.55, "Ra": 0.01, "Dy": 0.0}, "threshold_shift_V": -0.687, "largest_force_left_eV_per_angstrom": 0.882, "dopants": {"Dy": {"effective_coordination_number": 5.27, "oxygen_bond_angstrom": 2.275, "share_of_its_oxygens_on_Si": 0.45, "share_of_its_oxygens_on_Hf": 0.73}, "Ra": {"effective_coordination_number": 5.9, "oxygen_bond_angstrom": 2.77, "share_of_its_oxygens_on_Si": 0.38, "share_of_its_oxygens_on_Hf": 0.69}}, "Si_O_Si_bridges": 43, "oxygens_on_one_Si": 10, "O_O_bonds": 0}, "structure_from_the_learned_potentials": {"cell_angstrom": [10.5, 10.5, 30.0], "elements": "O Si O Si O O O Si Si Si Si O O O O O O O Si O O O O O O O O Si Si O O O Si Si Si Si O O O O O Si O Si Si O O Si O O O Si Si Si O O Si O O O O O O O O O O Si Si O O Si O O O O Hf O Hf O Hf O O O O O O O Hf O O O O Hf O Hf Hf Hf Hf Hf O O O O O O O O Hf Hf O O O O O O O O Hf Hf O O Hf O Hf O O Hf O Hf O Hf O O Hf O Hf O Hf Hf O Hf O O O Ra Ra O Dy O Ra Dy Ra O O O Ra O Ra O O", "tags": "11100011011101111000110011011101001011001111000111100000000100000100000112211211111112122112122122112222121111211122211212222222211211212212112211111111111111111", "positions_angstrom": [[2.769, 2.902, 15.174], [3.263, 2.141, 12.283], [6.252, 2.878, 9.692], [8.991, 2.382, 6.536], [5.299, 9.043, 7.435], [9.316, 6.219, 5.45], [1.224, 8.887, 12.947], [8.937, 2.141, 11.675], [4.609, 7.704, 8.018], [6.145, 3.35, 12.957], [5.876, 4.387, 10.202], [1.763, 10.112, 10.412], [9.418, 9.768, 7.797], [10.241, 3.05, 11.276], [7.084, 5.376, 9.88], [2.3, 3.499, 12.316], [4.414, 4.999, 9.773], [3.86, 3.095, 8.323], [1.38, 1.75, 6.895], [6.755, 5.609, 5.442], [4.828, 2.314, 12.752], [4.778, 7.744, 9.652], [10.026, 8.776, 5.449], [5.055, 3.831, 6.183], [5.747, 4.46, 11.82], [8.313, 1.375, 10.355], [8.08, 2.36, 7.89], [5.092, 8.444, 11.126], [1.086, 4.004, 11.308], [0.474, 1.323, 15.123], [10.437, 7.407, 7.648], [8.134, 2.188, 19.778], [5.292, 5.45, 6.116], [2.692, 6.386, 6.467], [2.581, 0.745, 9.601], [8.342, 5.941, 9.076], [5.634, 7.528, 12.423], [9.738, 5.827, 9.93], [0.071, 2.704, 6.808], [8.96, 0.892, 5.831], [1.869, 4.248, 9.892], [1.915, 8.872, 11.504], [2.514, 1.096, 13.257], [10.448, 6.704, 11.151], [9.948, 10.167, 6.299], [8.339, 5.241, 7.635], [8.464, 3.611, 5.617], [7.281, 1.726, 9.122], [9.985, 8.823, 10.117], [9.334, 7.363, 12.129], [3.567, 8.76, 11.685], [4.161, 2.634, 6.801], [5.199, 0.071, 7.95], [8.218, 5.172, 6.016], [0.951, 0.298, 6.297], [2.693, 2.35, 6.129], [10.4, 7.28, 6.017], [2.547, 5.174, 7.56], [3.906, 0.121, 8.928], [0.603, 5.387, 12.022], [8.208, 7.57, 8.916], [5.4, 6.366, 7.483], [3.919, 6.022, 5.433], [6.625, 0.3, 8.658], [1.715, 1.569, 8.458], [3.168, 1.755, 10.732], [4.995, 1.237, 6.824], [9.597, 8.398, 8.647], [3.162, 4.442, 8.888], [3.12, 7.67, 7.361], [1.366, 6.71, 5.615], [2.1, 1.53, 14.788], [8.062, 4.971, 20.196], [1.882, 9.654, 24.563], [1.883, 6.157, 24.567], [1.675, 1.054, 18.273], [3.296, 4.463, 20.495], [1.88, 2.654, 24.564], [9.049, 0.544, 14.568], [10.14, 6.238, 20.847], [4.726, 0.83, 20.291], [3.237, 6.514, 20.529], [5.731, 2.508, 20.99], [7.466, 7.413, 15.348], [3.114, 9.997, 20.186], [4.287, 4.407, 22.554], [7.877, 9.596, 13.701], [9.537, 4.412, 22.553], [3.033, 7.905, 24.139], [4.716, 8.078, 18.305], [3.156, 2.341, 20.48], [9.54, 7.904, 22.554], [6.09, 6.647, 20.774], [3.03, 0.905, 24.136], [6.808, 0.907, 22.75], [6.216, 8.405, 14.274], [0.447, 9.655, 23.034], [5.698, 6.156, 23.038], [4.617, 7.936, 20.313], [8.17, 7.129, 20.565], [9.534, 0.911, 22.551], [1.562, 4.407, 22.749], [9.573, 9.659, 24.502], [9.571, 2.659, 24.504], [5.558, 9.83, 15.512], [9.575, 6.156, 24.509], [9.588, 0.551, 18.387], [4.547, 7.366, 15.148], [0.818, 10.497, 16.852], [10.07, 4.265, 20.158], [6.812, 4.408, 22.748], [7.66, 2.802, 12.493], [0.231, 2.407, 20.865], [1.426, 7.409, 10.84], [4.283, 0.906, 22.554], [7.134, 6.156, 24.567], [4.324, 9.657, 24.511], [8.158, 1.644, 15.911], [8.7, 2.37, 17.77], [8.279, 0.907, 24.135], [5.636, 9.627, 20.929], [4.324, 6.154, 24.507], [8.283, 7.906, 24.138], [1.567, 7.906, 22.748], [3.03, 4.404, 24.138], [7.131, 2.658, 24.565], [6.814, 7.905, 22.75], [5.694, 2.658, 23.037], [7.133, 9.655, 24.564], [9.107, 0.496, 20.506], [2.627, 0.293, 15.776], [5.695, 9.655, 23.038], [5.416, 0.851, 18.503], [1.57, 8.692, 17.0], [0.444, 2.657, 23.034], [6.068, 3.94, 14.418], [8.281, 4.407, 24.137], [1.558, 0.906, 22.747], [1.716, 1.004, 20.192], [0.446, 6.157, 23.038], [8.182, 7.227, 18.661], [6.622, 3.722, 19.724], [4.289, 7.912, 22.556], [4.321, 2.656, 24.506], [4.798, 4.459, 19.217], [5.058, 2.042, 16.137], [1.168, 7.698, 19.426], [9.839, 3.851, 18.211], [3.78, 8.909, 16.465], [6.967, 3.413, 17.768], [7.343, 9.462, 17.727], [8.376, 9.409, 11.477], [6.228, 5.875, 16.932], [6.244, 9.55, 11.067], [9.43, 0.889, 12.561], [8.263, 9.27, 20.407], [10.146, 7.464, 14.599], [0.383, 10.021, 20.826], [3.598, 5.961, 13.096], [9.648, 9.695, 15.883], [1.503, 4.655, 19.738]]}, "structure_after_r2SCAN": {"cell_angstrom": [10.5, 10.5, 30.0], "elements": "O Si O Si O O O Si Si Si Si O O O O O O O Si O O O O O O O O Si Si O O O Si Si Si Si O O O O O Si O Si Si O O Si O O O Si Si Si O O Si O O O O O O O O O O Si Si O O Si O O O O Hf O Hf O Hf O O O O O O O Hf O O O O Hf O Hf Hf Hf Hf Hf O O O O O O O O Hf Hf O O O O O O O O Hf Hf O O Hf O Hf O O Hf O Hf O Hf O O Hf O Hf O Hf Hf O Hf O O O Ra Ra O Dy O Ra Dy Ra O O O Ra O Ra O O", "tags": "11100011011101111000110011011101001011001111000111100000000100000100000112211211111112122112122122112222121111211122211212222222211211212212112211111111111111111", "positions_angstrom": [[3.45, 2.027, 15.365], [3.39, 1.965, 12.26], [6.279, 2.872, 9.681], [8.991, 2.382, 6.536], [5.299, 9.043, 7.435], [9.316, 6.219, 5.45], [0.919, 9.103, 12.826], [9.036, 1.863, 11.605], [4.609, 7.704, 8.018], [6.294, 3.098, 12.802], [5.895, 4.37, 10.23], [1.746, 10.021, 10.299], [9.418, 9.768, 7.797], [10.427, 2.721, 11.334], [7.071, 5.4, 9.877], [2.425, 3.343, 12.407], [4.414, 4.97, 9.813], [3.86, 3.095, 8.323], [1.38, 1.75, 6.895], [6.755, 5.609, 5.442], [4.996, 2.092, 12.501], [4.656, 7.75, 9.64], [10.026, 8.776, 5.449], [5.055, 3.831, 6.183], [5.83, 4.363, 11.858], [8.415, 1.288, 10.209], [8.08, 2.36, 7.89], [4.972, 8.439, 11.125], [1.208, 3.74, 11.334], [1.071, 0.475, 15.19], [10.437, 7.407, 7.648], [9.027, 0.974, 19.36], [5.292, 5.45, 6.116], [2.692, 6.386, 6.467], [2.558, 0.703, 9.571], [8.342, 5.941, 9.076], [5.625, 7.372, 12.211], [9.781, 5.728, 9.829], [0.071, 2.704, 6.808], [8.96, 0.892, 5.831], [1.909, 4.154, 9.912], [1.769, 8.882, 11.492], [2.759, 0.8, 13.147], [10.463, 6.461, 11.144], [9.948, 10.167, 6.299], [8.339, 5.241, 7.635], [8.464, 3.611, 5.617], [7.303, 1.709, 9.12], [9.999, 8.767, 10.121], [9.305, 7.005, 12.088], [3.432, 8.688, 11.733], [4.161, 2.634, 6.801], [5.199, 0.071, 7.95], [8.218, 5.172, 6.016], [0.951, 0.298, 6.297], [2.693, 2.35, 6.129], [10.4, 7.28, 6.017], [2.547, 5.174, 7.56], [3.906, 0.121, 8.928], [0.65, 5.139, 11.975], [8.208, 7.57, 8.916], [5.4, 6.366, 7.483], [3.919, 6.022, 5.433], [6.625, 0.3, 8.658], [1.715, 1.569, 8.458], [3.07, 1.722, 10.702], [4.995, 1.237, 6.824], [9.597, 8.398, 8.647], [3.162, 4.442, 8.888], [3.12, 7.67, 7.361], [1.366, 6.71, 5.615], [2.68, 0.768, 14.811], [9.11, 3.768, 19.771], [2.799, 8.31, 24.154], [2.8, 4.812, 24.159], [2.619, -0.518, 17.957], [4.198, 3.088, 20.106], [2.798, 1.309, 24.155], [9.902, -0.571, 14.124], [11.234, 4.873, 20.542], [5.627, -0.491, 19.894], [4.224, 5.105, 20.234], [6.666, 1.208, 20.539], [7.72, 6.399, 15.197], [4.028, 8.62, 19.909], [5.204, 3.062, 22.145], [8.21, 8.865, 13.553], [10.454, 3.067, 22.144], [3.95, 6.56, 23.73], [5.454, 6.787, 18.014], [4.059, 0.962, 20.112], [10.458, 6.559, 22.146], [7.118, 5.348, 20.268], [3.947, -0.44, 23.727], [7.725, -0.438, 22.342], [6.574, 7.59, 14.142], [1.364, 8.31, 22.625], [6.615, 4.811, 22.629], [5.546, 6.575, 19.98], [9.318, 5.859, 20.19], [10.451, -0.434, 22.142], [2.479, 3.062, 22.34], [10.491, 8.314, 24.093], [10.489, 1.314, 24.095], [6.216, 8.973, 15.41], [10.492, 4.811, 24.101], [10.428, -0.686, 17.97], [4.898, 6.733, 14.98], [1.474, 9.246, 16.488], [11.06, 2.937, 19.721], [7.729, 3.063, 22.339], [7.807, 2.696, 12.27], [1.15, 1.071, 20.461], [1.387, 7.314, 11.003], [5.201, -0.439, 22.145], [8.052, 4.811, 24.158], [5.242, 8.312, 24.103], [8.913, 0.436, 15.554], [9.567, 1.169, 17.326], [9.196, -0.438, 23.727], [6.53, 8.313, 20.54], [5.242, 4.809, 24.098], [9.201, 6.561, 23.729], [2.484, 6.561, 22.339], [3.947, 3.059, 23.729], [8.048, 1.313, 24.156], [7.732, 6.56, 22.341], [6.611, 1.313, 22.629], [8.05, 8.31, 24.156], [9.996, -0.775, 20.083], [3.255, -0.688, 15.365], [6.612, 8.31, 22.63], [5.928, -0.682, 17.98], [2.351, 7.506, 16.554], [1.362, 1.312, 22.626], [6.355, 3.4, 14.324], [9.199, 3.062, 23.728], [2.476, -0.439, 22.338], [2.633, -0.425, 19.86], [1.364, 4.812, 22.629], [9.777, 6.149, 18.418], [7.578, 2.582, 19.362], [5.206, 6.567, 22.148], [5.238, 1.311, 24.097], [5.679, 3.134, 18.825], [5.96, 1.022, 15.803], [2.165, 6.287, 18.92], [10.806, 2.565, 17.773], [4.513, 8.285, 16.613], [7.876, 2.312, 17.425], [8.195, 8.135, 17.37], [8.245, 9.052, 11.407], [6.035, 4.636, 16.458], [6.103, 9.555, 11.055], [9.331, 0.509, 12.406], [9.077, 8.069, 20.097], [10.1, 6.043, 14.611], [1.24, 8.656, 20.434], [3.512, 5.958, 12.93], [10.355, 8.469, 15.449], [2.471, 3.306, 19.252]]}, "notes_on_the_results": {"known_limit": "Where our DFT code holds a lanthanide's 4f shell in the core, it uses pslibrary's PAW files with an added f projector. That projector was set by agreement with VASP, so a repeat in VASP isn't wholly independent. "}, "run_times": ["melt and quench of 2 cells with the learned potential PET-MAD, 64 runs (161 atoms): 2,037 to 5,938 s each on 4 vCPUs (AMD EPYC, Intel Xeon).", "r²SCAN relaxation in our DFT code, 127 runs (161 atoms): 320 to 2,757 s each on 16 vCPUs (AMD EPYC, Intel Xeon).", "HSE06 single point in our DFT code, 4 runs (161 atoms): 553 to 1,303 s each on 16 vCPUs (AMD EPYC, Intel Xeon)."]}